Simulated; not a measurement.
{"formula": "Na3AuS2", "space_group": "R-3c", "property": "large polarons", "method": {"name": "r²SCAN, by Fröhlich's model and Feynman's solution of it, from the band masses, the Born charges and the vibrations at Γ", "program": "dft", "known_error": "In our tests on six simple semiconductors and halides, the electrons' coupling lay within 20% of the value that follows from measurements in five (listed by Devreese, arXiv:cond-mat/0004497) and was half of it in CuCl (whose measured phonon we took from memory), and holes, edges of d or f bands and compounds of Pb, Bi or Po weren't tested."}, "notes": ["Spin–orbit coupling is left out. Where an edge is made of the levels of Au, other than s levels, it can change that carrier's mass severalfold, and the other values change with the mass.", "Masses are in electron masses, at the polar phonons' energy from each band edge, and α is the Fröhlich coupling. The model leaves out short-range forces, which can trap a carrier whatever its α.", "Here k is in the reciprocal vectors of the cell that is given.", "The remaining notes are on the crystal's structure and ground state.", "The gap in r²SCAN is typically 20 to 30% too narrow, by our tests."], "values": {"electron_frohlich_coupling": 2.36, "electron_polaron_binding_meV": 75, "electron_polaron_mass_m_e": 0.98, "hole_frohlich_coupling": 2.95, "hole_polaron_binding_meV": 95, "hole_polaron_mass_m_e": 2.8, "mean_longitudinal_polar_phonon_meV": 31}, "structure": {"cell": {"a": 7.591, "c": 16.68}, "sites": [["Na", "18e", 0.2837, 0, 0.25], ["Au", "6b", 0, 0, 0], ["S", "12c", 0, 0, 0.1384]], "relaxed_in": "r²SCAN", "starting_structure": "a measured one from the Crystallography Open Database"}, "ground_state": {"method": "r²SCAN", "program": "dft", "energy_above_hull_meV_per_atom": 0, "magnetic_order": "none"}, "notes_on_the_results": {"notes": ["ε∞ is 4.00 and ε₀ is 7.26, and 1/ε∞ − 1/ε₀, as a mean over directions, is 0.114. The longitudinal polar modes that screen most lie between 20 and 46 meV.", "Electrons, at Γ: the conductivity mass is 0.48, and α uses ⟨√m⟩² = 0.88. Summed over the polar modes, α is 2.36, and with a mean phonon of 31 meV the length √(ħ/2mω) is 11.9 Å. The polaron is bound by 75.2 meV, and its mass is 0.98. With the band's anisotropy, the coupling adds to the polaron's mass, to first order, as α = 3.62 would in a round band. By direction and band, the masses run from about 0.18 to 2.7 or more, so one mass stands for them only roughly. The band is no ellipsoid, and by a rough estimate its warping could change the polaron's mass by a tenth to a fifth.", "Holes, at the zone-boundary point k = (0, 0.5, 1): the conductivity mass is 1.4, and α uses ⟨√m⟩² = 1.4. Summed over the polar modes, α is 2.95, and with a mean phonon of 31 meV the length √(ħ/2mω) is 9.3 Å. The polaron is bound by 94.6 meV, and its mass is 2.8. With the band's anisotropy, the coupling adds to the polaron's mass, to first order, as α = 3.39 would in a round band. By direction and band, the masses run from about 0.73 to 4.5 or more, so one mass stands for them only roughly.", "Each band within 0.12 eV of an edge is calculated out to 0.4 Å⁻¹ from it, and interpolated smoothly between the calculated directions. The conductivity mass is from the carriers' mean squared speed in those bands, by Boltzmann's weights. Their kT is set to two fifths of the phonons' energy, so that a parabolic band's current would be carried at that energy.", "For the coupling and the range of masses, a band is taken as a parabola in each direction, which understates α and the polaron's mass where it flattens further out. Where it doesn't reach the phonons' energy, the parabola is fitted where it comes nearest to that, and is rough. In the coupling, a split-off band counts by its Boltzmann factor at 300 K, or is left out if it's over 0.04 eV away and flat in some direction. A polaron's mass is the conductivity mass times the factor that Feynman's whole solution gives for the ellipsoid that best fits its band."]}, "run_times": {"this_property": ["r²SCAN DFPT Γ-point phonons, permittivity and Born charges with their ground state (12 atoms, 50 k-points, further k-points of its own for the field's response): 32 s on 16 vCPUs (AMD EPYC).", "r²SCAN single point with band energies (12 atoms, 50 k-points, bands at 56 k-points): 16 s on 4 vCPUs (AMD EPYC).", "r²SCAN single point with band energies (12 atoms, 50 k-points, bands at 105 k-points): 10 s on 16 vCPUs (AMD EPYC).", "Together these used 12 vCPU-minutes."]}}